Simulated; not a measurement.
{"formula": "MnRh3Zn4", "space_group": "P4/mmm", "property": "plasma frequency and Fermi velocity", "method": {"name": "r²SCAN", "program": "The DFT code and BoltzTraP2 26.3.1", "known_error": "In our tests on 28 metals, its plasma frequencies missed the measured ones by 13% in the median and were mostly too high, most of all in the magnets Fe and FeSn, at 1.7 and 2.6 times the measured."}, "notes": ["BoltzTraP2 interpolated the bands from 180 irreducible k-points. The sums over the Fermi surface are at 300 K, without spin–orbit coupling. The plasma frequency is Drude's, unscreened. All electrons are taken to have one mean free path λ, which isn't calculated. Correlations that make electrons heavier are left out.", "These are the figures of the magnetic order that is given, and can change much with that order.", "The remaining notes are on the crystal's structure and ground state.", "r²SCAN can give a metal moments that are too large, or that the real one lacks, and can choose the wrong order."], "caution": "The crystal's structure or ground state is in some doubt; see the notes after the results.", "structure": {"cell": {"a": 3.062, "c": 11.56}, "sites": [["Mn", "1a", 0, 0, 0], ["Rh", "1b", 0, 0, 0.5], ["Rh", "2g", 0, 0, 0.2443], ["Zn", "2h", 0.5, 0.5, 0.1308], ["Zn", "2h", 0.5, 0.5, 0.3756]], "relaxed_in": "r²SCAN", "starting_structure": "a calculated one from the Alexandria database"}, "values": {"plasma_frequency_eV": 4.78, "rms_fermi_velocity_1e5_m_per_s": 5.81, "resistivity_times_mean_free_path_1e-16_ohm_m2": 13.4, "lowest_plasma_frequency_eV": 3.56, "highest_plasma_frequency_eV": 5.29, "resistivity_times_mean_free_path_along_best_axis_1e-16_ohm_m2": 10.8, "resistivity_times_mean_free_path_along_worst_axis_1e-16_ohm_m2": 26.2, "spin_polarisation_of_current_percent": 26}, "ground_state": {"method": "r²SCAN", "program": "dft", "energy_above_hull_meV_per_atom": 52, "magnetic_order": "ferromagnetic", "kind_of_order_is_decided_in_this_method": false}, "notes_on_the_results": {"notes": ["The plasma frequency is 5.29 eV in the ab plane and 3.56 along c, with a root mean square of 4.78.", "The resistivity times λ is 10.8 × 10⁻¹⁶ Ω m² in the ab plane and 26.2 along c, with a harmonic mean of 13.4.", "The mean plasma frequency is 3.80 eV for the majority spin and 2.90 eV for the minority spin, which add in squares. In these sums the two spins have 0.18 and 0.17 states per eV and atom, with root-mean-square velocities of 6.52 and 5.00 × 10⁵ m/s. With one relaxation time, the current's spin polarisation is 26%, in favour of the majority spin.", "The remaining notes are on the crystal's structure and ground state.", "The magnetic order is undecided, since the lowest states are too close to rank with confidence."]}, "run_times": {"this_property": ["r²SCAN single point with band energies, 3 runs (8 atoms, 1,024 k-points, spin-polarised): from 16 s (bands at 84 k-points) to 21 s (bands at 320 k-points) on 16 vCPUs (AMD EPYC), summing to 53 s.", "BoltzTraP2, band interpolation and Boltzmann transport, 2 runs (8 atoms, 16 bands): 14 s (180 irreducible k-points) and 16 s (84 irreducible k-points) on 4 vCPUs (Intel Xeon).", "Together these used 16 vCPU-minutes."]}}